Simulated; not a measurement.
{"formula": "Fe7Rh", "space_group": "Im-3m", "property": "optical response and colour of a metal", "method": {"name": "r²SCAN", "program": "dft", "known_error": "In our tests on 21 metals, its reflectance near 633 nm missed the measured one by 4 percentage points in the median, but by 19 to 28 in copper, TiN and AuAl₂, and in an earlier test by 38 in VN."}, "notes": ["The spectrum is that of independent particles, without local fields or spin–orbit coupling. The free electrons' damping isn't calculated, but taken as 0.1 eV. The transitions between bands are smeared by 0.1 eV, and their lifetimes, which would smooth peaks and dips, are left out.", "A reflectance is a flat surface's at normal incidence, and the colour is that of its mirror reflection in daylight. They and ε are means over polarisations. The film is free-standing and has that mean ε, and the sunlight is AM1.5G. The sphere is far smaller than the wavelength, and a value for a range is a mean over photon energy. The dip is the lowest clear local minimum from 390 to 750 nm, and its place is only rough.", "These are the figures of the magnetic order that is given, and can change much with that order. The plasma energy and colour can be far off if the moments are false.", "The lowest plasmon is taken as the first energy at which ε₁ rises through zero with an ε₂ under 2, or under 5 if that zero is sharp. The strongest peak of energy loss can lie far higher. Over 8 eV ε₁ often grazes zero, so the plasmon can be many eV wide, and another zero could have counted. Its energy hasn't been tested against measurement.", "The remaining notes are on the crystal's structure and ground state.", "r²SCAN puts the magnetic metals Cr, Fe and Co too low in energy beside many of their compounds, so one that has been made can seem unstable, most of all where that element is among its competing phases.", "r²SCAN can give a metal moments that are too large, or that the real one lacks, and can choose the wrong order."], "caution": "The crystal's structure or ground state is in some doubt; see the notes after the results.", "values": {"unscreened_plasma_energy_of_free_electrons_eV": 5.27, "lowest_plasmon_eV": 8.97, "interband_onset_eV": null, "reflectance_percent": {"450 nm": 53, "550 nm": 55, "633 nm": 54, "650 nm": 54}, "permittivity_at_633_nm": {"ε1": 0.43, "ε2": 21}, "dip_in_reflectance": {"wavelength_nm": 400, "reflectance_percent": 47}, "interband_ε2": {"0.5 eV": 75, "0.75 eV": 42, "1 eV": 26, "1.25 eV": 26, "1.5 eV": 23, "2 eV": 21, "3 eV": 14, "5 eV": 6.0}, "colour_CIELAB": {"L*": 79, "a*": -2, "b*": 2, "C*": 3}, "sunlight_absorbed_by_an_opaque_piece_percent": 38, "daylight_through_a_10_nm_film_percent": 21, "absorption_of_a_small_sphere_in_water_um2_per_um3": {"400 to 700 nm": 14, "700 to 1350 nm": 5.5}, "mean_interband_ε2_from_800_to_2500_nm": 35}, "structure": {"cell": {"a": 5.794}, "sites": [["Fe", "6b", 0, 0.5, 0.5], ["Fe", "8c", 0.25, 0.25, 0.25], ["Rh", "2a", 0, 0, 0]], "relaxed_in": "r²SCAN", "starting_structure": "a calculated one, made by putting other elements into a structure from the Materials Project or the Crystallography Open Database and relaxing it with the learned potential PET-OMat"}, "ground_state": {"method": "r²SCAN", "program": "dft", "energy_above_hull_meV_per_atom": 7, "magnetic_order": "ferromagnetic"}, "notes_on_the_results": {"notes": ["The mean ε₁ first rises through zero at 1.91 eV, but with an ε₂ of 21 that is too damped to count as a plasmon. The lowest zero that is sharp, or has little loss, is the plasmon at 8.97 eV.", "Up to 8 eV, the mean ε₂ of the transitions between bands has a local peak of 19 at 3.5 eV. It is already over 1 at 0.3 eV, the lowest energy that is looked at, so no onset is given. A clear window, in which it stays under 1 just above the plasmon, is looked for only where the plasmon lies under 5 eV.", "Between 0.5 and 5 eV, a small sphere of it in water absorbs with its most prominent peak at 2.96 eV, where its cross-section for each volume is 21 μm² per μm³ and ε is −0.16 + 14i. By 5 eV that cross-section has risen further, to 89. The sphere's plasmon needs ε₁ near −3.5 and a small ε₂.", "The remaining notes are on the crystal's structure and ground state.", "The ground state leaves out spin–orbit coupling, which is strong on Rh, and can change or remove the moments, and with them the order and any gap."]}, "run_times": {"this_property": ["r²SCAN single point with independent-particle optics (8 atoms, 10×10×10 k-mesh, 72 empty bands, k·p interpolation between the k-points, spin-polarised): 21 min on 4 vCPUs (AMD EPYC)."]}}